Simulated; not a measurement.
{"series": "Ir adatoms at steps of Ir", "what_changes": "the step", "about": "These values are gathered from the members' own records, and the series may have further members that aren't given here. A pair of members is compared in the methods that have both. The methods disagree on it if two put it in opposite orders, each by more than any stated margin, and it's otherwise too close to tell if one is within that margin. Signs are counted likewise. A percentage is null where the mean size is within the margin. Agreement between methods doesn't show that they're right.", "quantities": [{"quantity": "barrier for hopping along the step's foot, in eV", "methods_and_checks": ["Plane-wave PAW in the DFT code. Sites and paths were searched on a learned potential that was corrected to each member's first method, and were converged in every semilocal one, while any hybrid's values are single points. The steps lie only four to six rows apart, and wider terraces weren't tried. That, the slab's thinness and its k-mesh can each move a small value by a large part of itself. A barrier for hopping is the highest saddle on the lowest route that was found from the adatom's lowest site to a copy of it, less that site's energy. Against 5 measured barriers along steps, r²SCAN+rVV10's median error is 35% (0.27 eV), and against 10 measured Ehrlich–Schwoebel barriers it is 0.15 eV (120% of their mean size), with 0.68 eV the worst. PBEsol's are 39% and 136%, and RPBE's 30% and 98%. Always guessing the median measured value would err by 18% and 0.05 eV (44%), so both miss our marks. It was noticed afterwards that one measured descent probably counts from a trap at the step's brink. Counted so, r²SCAN+rVV10's median error falls to 0.10 eV (85%), which still misses. Real steps have kinks, at which descent can be easier."], "members": [{"member": "a B step (with a triangular microfacet) of Ir(111)", "note": "Its own record lists a doubt.", "r²SCAN+rVV10": 1.029, "PBEsol": 1.027, "RPBE": 0.879}, {"member": "a close-packed step of Ir(100)", "r²SCAN+rVV10": 1.104, "PBEsol": 1.114, "RPBE": 0.99}, {"member": "an A step (with a square microfacet) of Ir(111)", "r²SCAN+rVV10": 1.234, "PBEsol": 1.255, "RPBE": 1.137}], "agreement": {"margin": 0.02, "all methods": {"on_each_member's_sign": {"agree": 3, "disagree": 0}, "on_each_pair's_order": {"agree": 3, "disagree": 0}}, "PBEsol against r²SCAN+rVV10": {"on_each_member's_sign": {"agree": 3, "disagree": 0}, "on_each_pair's_order": {"agree": 3, "disagree": 0}, "mean_difference": 0.00967, "mean_absolute_difference_as_percent_of_the_mean_size": 1.0, "mean_absolute_difference_in_changes_between_members_as_percent_of_their_mean_size": 11.2}, "RPBE against r²SCAN+rVV10": {"on_each_member's_sign": {"agree": 3, "disagree": 0}, "on_each_pair's_order": {"agree": 3, "disagree": 0}, "mean_difference": -0.12, "mean_absolute_difference_as_percent_of_the_mean_size": 10.7, "mean_absolute_difference_in_changes_between_members_as_percent_of_their_mean_size": 25.9}}}, {"quantity": "Ehrlich–Schwoebel barrier, by a hop, in eV", "methods_and_checks": ["Plane-wave PAW in the DFT code. Sites and paths were searched on a learned potential that was corrected to each member's first method, and were converged in every semilocal one, while any hybrid's values are single points. The steps lie only four to six rows apart, and wider terraces weren't tried. That, the slab's thinness and its k-mesh can each move a small value by a large part of itself. An Ehrlich–Schwoebel barrier is the descent's saddle less that of the terrace's hop. Against 5 measured barriers along steps, r²SCAN+rVV10's median error is 35% (0.27 eV), and against 10 measured Ehrlich–Schwoebel barriers it is 0.15 eV (120% of their mean size), with 0.68 eV the worst. PBEsol's are 39% and 136%, and RPBE's 30% and 98%. Always guessing the median measured value would err by 18% and 0.05 eV (44%), so both miss our marks. It was noticed afterwards that one measured descent probably counts from a trap at the step's brink. Counted so, r²SCAN+rVV10's median error falls to 0.10 eV (85%), which still misses. Real steps have kinks, at which descent can be easier."], "members": [{"member": "a B step (with a triangular microfacet) of Ir(111)", "note": "Its own record lists a doubt.", "r²SCAN+rVV10": -0.202, "PBEsol": -0.255, "RPBE": -0.274}, {"member": "a close-packed step of Ir(100)", "r²SCAN+rVV10": 0.33, "PBEsol": 0.328, "RPBE": 0.225}, {"member": "an A step (with a square microfacet) of Ir(111)", "r²SCAN+rVV10": -0.241, "PBEsol": -0.272, "RPBE": -0.344}], "agreement": {"margin": 0.02, "all methods": {"on_each_member's_sign": {"agree": 3, "disagree": 0}, "on_each_pair's_order": {"agree": 2, "disagree": 0, "too_close_to_tell": 1}}, "PBEsol against r²SCAN+rVV10": {"on_each_member's_sign": {"agree": 3, "disagree": 0}, "on_each_pair's_order": {"agree": 2, "disagree": 0, "too_close_to_tell": 1}, "mean_difference": -0.0287, "mean_absolute_difference_as_percent_of_the_mean_size": 11.1, "mean_absolute_difference_in_changes_between_members_as_percent_of_their_mean_size": 8.9}, "RPBE against r²SCAN+rVV10": {"on_each_member's_sign": {"agree": 3, "disagree": 0}, "on_each_pair's_order": {"agree": 3, "disagree": 0}, "mean_difference": -0.0933, "mean_absolute_difference_as_percent_of_the_mean_size": 36.2, "mean_absolute_difference_in_changes_between_members_as_percent_of_their_mean_size": 5.8}}}, {"quantity": "Ehrlich–Schwoebel barrier, by exchange, in eV", "methods_and_checks": ["Plane-wave PAW in the DFT code. Sites and paths were searched on a learned potential that was corrected to each member's first method, and were converged in every semilocal one, while any hybrid's values are single points. The steps lie only four to six rows apart, and wider terraces weren't tried. That, the slab's thinness and its k-mesh can each move a small value by a large part of itself. An Ehrlich–Schwoebel barrier is the descent's saddle less that of the terrace's hop. Against 5 measured barriers along steps, r²SCAN+rVV10's median error is 35% (0.27 eV), and against 10 measured Ehrlich–Schwoebel barriers it is 0.15 eV (120% of their mean size), with 0.68 eV the worst. PBEsol's are 39% and 136%, and RPBE's 30% and 98%. Always guessing the median measured value would err by 18% and 0.05 eV (44%), so both miss our marks. It was noticed afterwards that one measured descent probably counts from a trap at the step's brink. Counted so, r²SCAN+rVV10's median error falls to 0.10 eV (85%), which still misses. Real steps have kinks, at which descent can be easier."], "members": [{"member": "a B step (with a triangular microfacet) of Ir(111)", "note": "Its own record lists a doubt.", "r²SCAN+rVV10": -0.038, "PBEsol": -0.081, "RPBE": -0.019}, {"member": "a close-packed step of Ir(100)", "r²SCAN+rVV10": 0.02, "PBEsol": 0.079, "RPBE": 0.072}, {"member": "an A step (with a square microfacet) of Ir(111)", "r²SCAN+rVV10": -0.332, "PBEsol": -0.338, "RPBE": -0.33}], "agreement": {"margin": 0.02, "all methods": {"on_each_member's_sign": {"agree": 1, "disagree": 0, "too_close_to_tell": 2}, "on_each_pair's_order": {"agree": 3, "disagree": 0}}, "PBEsol against r²SCAN+rVV10": {"on_each_member's_sign": {"agree": 2, "disagree": 0, "too_close_to_tell": 1}, "on_each_pair's_order": {"agree": 3, "disagree": 0}, "mean_difference": 0.00333, "mean_absolute_difference_as_percent_of_the_mean_size": 27.7, "mean_absolute_difference_in_changes_between_members_as_percent_of_their_mean_size": 29.0}, "RPBE against r²SCAN+rVV10": {"on_each_member's_sign": {"agree": 1, "disagree": 0, "too_close_to_tell": 2}, "on_each_pair's_order": {"agree": 3, "disagree": 0}, "mean_difference": 0.0243, "mean_absolute_difference_as_percent_of_the_mean_size": 18.7, "mean_absolute_difference_in_changes_between_members_as_percent_of_their_mean_size": 14.2}}}, {"quantity": "energy at the step's foot, from the terrace, in eV", "methods_and_checks": ["Plane-wave PAW in the DFT code. Sites and paths were searched on a learned potential that was corrected to each member's first method, and were converged in every semilocal one, while any hybrid's values are single points. The steps lie only four to six rows apart, and wider terraces weren't tried. That, the slab's thinness and its k-mesh can each move a small value by a large part of itself. It is negative where the step's foot binds the adatom more strongly than the terrace does. It wasn't checked against measurements."], "members": [{"member": "a B step (with a triangular microfacet) of Ir(111)", "note": "Its own record lists a doubt.", "r²SCAN+rVV10": -1.239, "PBEsol": -1.296, "RPBE": -0.972}, {"member": "a close-packed step of Ir(100)", "r²SCAN+rVV10": -0.426, "PBEsol": -0.482, "RPBE": -0.299}, {"member": "an A step (with a square microfacet) of Ir(111)", "r²SCAN+rVV10": -1.717, "PBEsol": -1.745, "RPBE": -1.428}], "agreement": {"margin": 0.02, "all methods": {"on_each_member's_sign": {"agree": 3, "disagree": 0}, "on_each_pair's_order": {"agree": 3, "disagree": 0}}, "PBEsol against r²SCAN+rVV10": {"on_each_member's_sign": {"agree": 3, "disagree": 0}, "on_each_pair's_order": {"agree": 3, "disagree": 0}, "mean_difference": -0.047, "mean_absolute_difference_as_percent_of_the_mean_size": 4.2, "mean_absolute_difference_in_changes_between_members_as_percent_of_their_mean_size": 2.2}, "RPBE against r²SCAN+rVV10": {"on_each_member's_sign": {"agree": 3, "disagree": 0}, "on_each_pair's_order": {"agree": 3, "disagree": 0}, "mean_difference": 0.228, "mean_absolute_difference_as_percent_of_the_mean_size": 20.2, "mean_absolute_difference_in_changes_between_members_as_percent_of_their_mean_size": 12.5}}}, {"quantity": "adsorption energy at the step's foot, in eV", "methods_and_checks": ["Plane-wave PAW in the DFT code. Sites and paths were searched on a learned potential that was corrected to each member's first method, and were converged in every semilocal one, while any hybrid's values are single points. The steps lie only four to six rows apart, and wider terraces weren't tried. That, the slab's thinness and its k-mesh can each move a small value by a large part of itself. An adsorption energy is from the clean slab and the free atom, and is negative where the atom binds. Against 26 measured adsorption energies of metal atoms, nearly all on metals, r²SCAN+rVV10's median error is 26% (0.53 eV; always guessing the measured median gives 15%), and it binds too strongly in 21. That misses our mark of 10%."], "members": [{"member": "a B step (with a triangular microfacet) of Ir(111)", "note": "Its own record lists a doubt.", "r²SCAN+rVV10": -6.666, "PBEsol": -7.442, "RPBE": -5.719}, {"member": "a close-packed step of Ir(100)", "r²SCAN+rVV10": -7.192, "PBEsol": -7.922, "RPBE": -6.19}, {"member": "an A step (with a square microfacet) of Ir(111)", "r²SCAN+rVV10": -7.162, "PBEsol": -7.881, "RPBE": -6.171}], "agreement": {"margin": 0.02, "all methods": {"on_each_member's_sign": {"agree": 3, "disagree": 0}, "on_each_pair's_order": {"agree": 2, "disagree": 0, "too_close_to_tell": 1}}, "PBEsol against r²SCAN+rVV10": {"on_each_member's_sign": {"agree": 3, "disagree": 0}, "on_each_pair's_order": {"agree": 3, "disagree": 0}, "mean_difference": -0.742, "mean_absolute_difference_as_percent_of_the_mean_size": 10.6, "mean_absolute_difference_in_changes_between_members_as_percent_of_their_mean_size": 10.8}, "RPBE against r²SCAN+rVV10": {"on_each_member's_sign": {"agree": 3, "disagree": 0}, "on_each_pair's_order": {"agree": 2, "disagree": 0, "too_close_to_tell": 1}, "mean_difference": 0.98, "mean_absolute_difference_as_percent_of_the_mean_size": 14.0, "mean_absolute_difference_in_changes_between_members_as_percent_of_their_mean_size": 10.5}}}]}